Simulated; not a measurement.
{"formula": "Mg3InN", "space_group": "Pm-3m", "property": "plasma frequency and Fermi velocity", "method": {"name": "r²SCAN", "program": "The DFT code and BoltzTraP2 26.3.1", "known_error": "In our tests on 28 metals, its plasma frequencies missed the measured ones by 13% in the median and were mostly too high, most of all in the magnets Fe and FeSn, at 1.7 and 2.6 times the measured."}, "notes": ["BoltzTraP2 interpolated the bands from 110 irreducible k-points. The sums over the Fermi surface are at 300 K, without spin–orbit coupling. The plasma frequency is Drude's, unscreened. All electrons are taken to have one mean free path λ, which isn't calculated. Correlations that make electrons heavier are left out."], "structure": {"cell": {"a": 4.36}, "sites": [["Mg", "3c", 0, 0.5, 0.5], ["In", "1a", 0, 0, 0], ["N", "1b", 0.5, 0.5, 0.5]], "relaxed_in": "r²SCAN", "starting_structure": "a calculated one from the Open Quantum Materials Database"}, "values": {"plasma_frequency_eV": 5.03, "rms_fermi_velocity_1e5_m_per_s": 7.91, "resistivity_times_mean_free_path_1e-16_ohm_m2": 15.9}, "ground_state": {"method": "r²SCAN", "program": "dft", "energy_above_hull_meV_per_atom": 99, "magnetic_order": "none"}, "notes_on_the_results": {"notes": ["On their own k-mesh, these sums have 0.26 states per eV and atom at the Fermi level."]}, "run_times": {"this_property": ["r²SCAN single point with band energies, 3 runs (5 atoms, 9×9×9 k-mesh): from 6 s (bands at 44 k-points) to 15 s (bands at 320 k-points) on 4 vCPUs (AMD EPYC), summing to 28 s.", "BoltzTraP2, band interpolation and Boltzmann transport, 2 runs (5 atoms, 3 bands): 7 s (110 irreducible k-points) and 9 s (44 irreducible k-points) on 4 vCPUs (AMD EPYC).", "Together these used 2.9 vCPU-minutes."]}}